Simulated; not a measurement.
{"formula": "ScZrCo", "space_group": "Cm", "property": "magnetic ground state among collinear orders", "method": {"name": "r²SCAN", "program": "dft", "known_error": "On metals of V to Ni other than oxides and halides in our tests, it told rightly whether a magnet has a net moment or is an antiferromagnet in 82 of 96, made strong magnets' net moments 14% too large on average, and gave moments to 13 of 22 that have no magnetic order. Its competing phases and elements may have used any of our builds. Put on one zero, their energies agreed within 0.13 meV per atom in nine of ten, but about one magnetic run in fifty ended in another state."}, "notes": ["The moments are spins alone, and a site's is that within a sphere whose radius is about 0.4 of its atom's shortest bond.", "A label such as Sc1 counts that element's sites, in the structure's order.", "r²SCAN puts the magnetic metals Cr, Fe and Co too low in energy beside many of their compounds, so one that has been made can seem unstable, most of all where that element is among its competing phases.", "Plain r²SCAN's moments in the antiferromagnetic metals that we tested were about right where the measured ones are large, but 1 to 2 μB too high where those are about 2 μB or less. Plain r²SCAN also gives moments, small or large, to many metals that have no magnetic order."], "caution": "Some of these results are doubtful; see the notes after them.", "structure": {"cell": {"a": 11.318, "b": 3.283, "c": 7.362, "beta": 123.71}, "sites": [["Sc", "2a", 0, 0, 0], ["Sc", "2a", 0.4344, 0, 0.321], ["Zr", "2a", 0.1839, 0, 0.7759], ["Zr", "2a", 0.7561, 0, 0.4585], ["Co", "2a", 0.4642, 0, 0.6974], ["Co", "2a", 0.7202, 0, 0.0795]], "relaxed_in": "r²SCAN", "starting_structure": "a calculated one from the Alexandria database"}, "values": {"magnetic_order": "antiferromagnetic", "kind_of_order_is_decided_in_this_method": true, "net_moment_μB_per_formula_unit": 0.0, "site_moments_μB": {"Sc1": [0.11, -0.11], "Sc2": [0.11, -0.11], "Zr1": [0.12, -0.12], "Zr2": [0.05, -0.05], "Co1": [0.98, -0.98], "Co2": [0.98, -0.98]}, "list_of_orders": [{"order": "the ground state's order (spins opposed in all of the Co1–Co2 pairs at 2.68 Å, all at 4.17 Å and none at 5.14 Å)", "energy_meV_per_magnetic_atom": -14.2}, {"order": "spins opposed in none of the Co1–Co2 pairs at 2.68 Å, all at 4.17 Å and all at 5.14 Å", "energy_meV_per_magnetic_atom": -12.1}, {"order": "spins opposed in all of the Co1–Co2 pairs at 2.68 Å, all at 4.17 Å and all at 5.14 Å", "energy_meV_per_magnetic_atom": -6.6}, {"order": "spins opposed in none of the Co1–Co2 pairs at 2.68 Å, all at 4.17 Å and none at 5.14 Å", "energy_meV_per_magnetic_atom": -1.8}, {"order": "parallel spins", "energy_meV_per_magnetic_atom": 0}]}, "ground_state": {"method": "r²SCAN", "program": "dft", "energy_above_hull_meV_per_atom": 78}, "notes_on_the_results": {"notes": ["By their coarse meshes of k-points, the list's energies can be several meV off.", "Another structure of this formula, one from our own calculations in space group Pnma, lies 22 meV per atom below the crystal.", "Spins are opposed in all of the Co1–Co2 pairs at 2.69 Å and in none of the Co1–Co1 pairs at 3.28 Å.", "This is the lowest state found from 13 collinear starts. The list's distances and energies, per Co, are from rougher runs with fewer k-points, on the structure relaxed from parallel spins. With the two compared states relaxed and with the full k-points, this state lies 16.4 meV per Co below parallel spins. The list leaves out further states, from +1.7 up."]}}